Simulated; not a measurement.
{"formula": "SrPt2Zn9", "space_group": "I4_1/amd", "property": "optical response and colour of a metal", "method": {"name": "r²SCAN", "program": "dft", "known_error": "In our tests on 21 metals, its reflectance near 633 nm missed the measured one by 4 percentage points in the median, but by 19 to 28 in copper, TiN and AuAl₂, and in an earlier test by 38 in VN."}, "notes": ["The spectrum is that of independent particles, without local fields or spin–orbit coupling. The free electrons' damping isn't calculated, but taken as 0.1 eV. The transitions between bands are smeared by 0.1 eV, and their lifetimes, which would smooth peaks and dips, are left out.", "A reflectance is a flat surface's at normal incidence, and the colour is that of its mirror reflection in daylight. They and ε are means over polarisations. The film is free-standing and has that mean ε, and the sunlight is AM1.5G. The sphere is far smaller than the wavelength, and a value for a range is a mean over photon energy. The dip is the lowest clear local minimum from 390 to 750 nm, and its place is only rough.", "The lowest plasmon is taken as the first energy at which ε₁ rises through zero with an ε₂ under 2, or under 5 if that zero is sharp. The strongest peak of energy loss can lie far higher. Over 8 eV ε₁ often grazes zero, so the plasmon can be many eV wide, and another zero could have counted. Its energy hasn't been tested against measurement."], "values": {"unscreened_plasma_energy_of_free_electrons_eV": 3.62, "least_unscreened_plasma_energy_over_polarisations_eV": 3.54, "polarisation_of_plasmon_and_onset": "none, as they are those of the mean ε", "lowest_plasmon_eV": 12.18, "interband_onset_eV": null, "reflectance_percent": {"450 nm": 56, "550 nm": 63, "633 nm": 68, "650 nm": 68}, "permittivity_at_633_nm": {"ε1": -12, "ε2": 20}, "dip_in_reflectance": {"wavelength_nm": 470, "reflectance_percent": 54}, "interband_ε2": {"0.5 eV": 127, "0.75 eV": 79, "1 eV": 50, "1.25 eV": 27, "1.5 eV": 25, "2 eV": 19, "3 eV": 12, "5 eV": 4.9}, "plasmonic_quality_−ε1/ε2_at_633_nm": 0.59, "colour_CIELAB": {"L*": 83, "a*": 2, "b*": 6, "C*": 7}, "sunlight_absorbed_by_an_opaque_piece_percent": 31, "daylight_through_a_10_nm_film_percent": 26, "width_of_hyperbolic_range_eV": 0.0, "absorption_of_a_small_sphere_in_water_um2_per_um3": {"400 to 700 nm": 17, "700 to 1350 nm": 3.7}, "mean_interband_ε2_from_800_to_2500_nm": 56}, "structure": {"origin_choice": 2, "cell": {"a": 10.603, "c": 6.94}, "sites": [["Sr", "4a", 0, 0.75, 0.125], ["Pt", "8d", 0, 0, 0.5], ["Zn", "4b", 0, 0.25, 0.375], ["Zn", "32i", 0.1231, 0.0407, 0.1834]], "relaxed_in": "r²SCAN", "starting_structure": "a calculated one from the Alexandria database"}, "ground_state": {"method": "r²SCAN", "program": "dft", "energy_above_hull_meV_per_atom": 0, "magnetic_order": "none"}, "notes_on_the_results": {"notes": ["The free electrons' plasma energy is 3.62 eV (3.5 across c and 3.8 along c). With the transitions between bands, the lowest plasmon lies at 12.18 eV, where the mean ε₁ rises through zero and ε₂, with the free electrons' part, is 1.3.", "The mean ε₂ of the transitions between bands is already over 1 at 0.3 eV, the lowest energy that is looked at, so no onset is given. A clear window, in which it stays under 1 just above the plasmon, is looked for only where the plasmon lies under 5 eV.", "The absorption of a small sphere of it in water has no strong, clear peak between 0.5 and 5 eV, but rises to 109 μm² per μm³ by 5 eV. The sphere's plasmon needs ε₁ near −3.5 and a small ε₂.", "From 1.38 eV to 1.63 eV, ε₁ is negative for one polarisation and positive for another. But to count as hyperbolic it has to be larger in size than ε₂ in both, and no such range is 0.05 eV wide. Within that stretch it comes nearest at 1.48 eV, where ε is −23 + 23i across c and 7.2 + 29i along c."]}, "run_times": {"this_property": ["r²SCAN single point with independent-particle optics (24 atoms, 160 k-points, 80-point k-mesh for the optics, 302 bands, k·p interpolation between the k-points): 5.7 min on 4 vCPUs (Intel Xeon)."]}}